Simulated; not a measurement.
{"material": "amorphous Hf₂Si₂O₅N₂", "defect": "interstitial O", "method": "These results are calculated by density functional theory, in the hybrid HSE06 unless a key names another functional. The film is modelled by 6 periodic cells, with no surface, which were chosen from 12 for a low energy, a wide gap and few dangling bonds. First the learned potential PET-MAD-S 1.6 quenched them from the melt at about 70 K/ps, with springs to keep hot anions from pairing. r²SCAN then aged each by keeping whichever of over 100 local disturbances lowered it, and r²SCAN+rVV10 relaxed it to zero stress. Plain r²SCAN then relaxed its atoms once more. Each site is a random hollow of a cell. The film only relaxes about the defect, and isn't melted or annealed with it. The search can move the defect by a bond or more, and to another place at each charge. Our plane-wave PAW DFT code relaxed each charge at fixed volume and spin, first in r²SCAN (500 eV) from distorted starts and from the neighbouring charges' structures, and then in HSE06 (450 eV) from the best of those, at Γ. Spin–orbit coupling and zero-point motion are left out. Charged cells have Kumagai and Oba's correction, and vertical levels that of Gake et al., both in our own code, with the film's dielectric constants from perturbation theory in r²SCAN, at Γ in one to three of its cells.", "known_error": "In our tests, mostly on vacancies, H and main-group guests in oxides and nitrides, a site's thermodynamic level in HSE06 moved by 0.05 eV in VASP at the same structures (root mean square), by 0.2 in a cell four times as large, and by 0.2 with 60% more starts, which moved a mean of six sites by 0.1. Most hardly moved, and a few by 1 eV or more. Those starts moved HSE06's vertical levels by 0.4 eV, and formation energies in both HSE06 and r²SCAN by 0.2, apart from two sites in Si₃N₄. Where we compared them, HSE06's gaps of such cells lay from about 1.5 eV under measured ones (SiO₂ and AlN) to about 1 over (Nb₂O₅), so whether a level near an edge is in a real film's gap isn't settled.", "check_against_measurements": "We found no measured level of an identified defect in an amorphous nitride. In HSE06, eleven vertical levels in amorphous oxides were 0.9 eV from measured absorption, photoemission and detrapping energies (root mean square), which misses our bar of 0.6, though an absorption also has the attraction that these leave out. The error in a change was 1.2 eV, against 2.1 for predicting none. HSE06's thermodynamic levels in two silicate glasses failed against redox potentials in melts: under 80% of pairs were in order, and changes were worse than predicting none. A melt compensates each charge and these cells don't, and the errors follow the defect's charge, by about 1 eV for each unit.", "definitions": "A level is the Fermi level at which two relaxed charges are equal in energy, whatever barrier lies between them. A vertical level keeps the atoms of its first charge, and has no attraction between electron and hole. Each method's edges are its own highest filled and lowest empty levels of the same cell with nothing added. They can be tail states, and they and the film's own traps can lie on the miscoordinated atoms that a fast quench leaves. U is the level at which a charge gains an electron less that at which it loses one. It is given only at sites where every carrier is on or beside the defect, so its mean needn't be the difference of the mean levels. A carrier counts as spread if under about half of it lies in a sphere of 15 atoms' volume. So small a cell can't hold a shallow, hydrogen-like state. A state with no unpaired electron is spin-restricted. Each method has its own state of each charge, which is the lowest that it found, except that one with a spread carrier has to be 0.7 eV lower to count, and one with a carrier trapped elsewhere 0.5 eV. Charges that weren't tried can be lower, as the film itself can trap further carriers. A bond is any contact within 0.45 Å of the covalent radii's sum that no third atom bridges at over 80°. Formation energies have the Fermi level at the method's own valence edge, and exchange atoms with O₂ molecules. They leave out what the glass itself gained, where undoing the defect shows a gain. An atom's spin or share is that in its Voronoi cell.", "charges_tried": ["+1", "0", "−1", "−2"], "site": "1 of 6", "place_angstrom": [6.4, 0.91, 3.08], "the_host_cells_atoms_by_number_of_bonds_in_r2scan": {"Hf": {"5": 2, "6": 12, "7": 4, "8": 2}, "N": {"3": 13, "4": 7}, "O": {"2": 14, "3": 32, "4": 4}, "Si": {"4": 19, "5": 1}}, "structure_before_relaxing_made_from_the_r2scan_host": {"lattice_angstrom": [[10.863, -0.011, -0.057], [-0.015, 11.334, -0.1], [-0.055, -0.101, 10.907]], "positions_angstrom": {"Hf1": [5.56, 5.99, 1.09], "Hf2": [10.49, 3.2, 0.88], "Hf3": [9.52, 10.22, 4.13], "Hf4": [1.74, 9.05, 3.22], "Hf5": [0.62, 1.36, 3.34], "Hf6": [0.44, 8.53, 8.6], "Hf7": [5.23, 2.88, 7.37], "Hf8": [8.93, 10.75, 7.78], "Hf9": [5.59, 2.89, 0.11], "Hf10": [8.07, 7.49, 9.51], "Hf11": [2.62, 6.98, -0.05], "Hf12": [9.38, 11.02, 0.49], "Hf13": [0.85, 6.94, 5.87], "Hf14": [4.26, 0.03, 8.98], "Hf15": [10.67, 5.39, 9.51], "Hf16": [6.47, 11.1, 5.69], "Hf17": [3.27, 2.99, 2.27], "Hf18": [4.59, 8.29, 8.82], "Hf19": [2.56, 3.46, 9.36], "Hf20": [7.2, 9.18, 2.26], "N21": [7.0, 2.75, 9.11], "N22": [5.1, 4.14, 2.03], "N23": [2.23, 5.58, 9.17], "N24": [4.67, 9.85, 10.13], "N25": [9.68, 6.85, 2.06], "N26": [2.04, 5.26, 6.29], "N27": [10.22, 7.36, 10.27], "N28": [6.91, 11.38, 7.78], "N29": [9.02, 3.53, 5.25], "N30": [5.99, 0.71, 10.44], "N31": [1.25, 2.93, 7.61], "N32": [9.37, 4.76, 0.18], "N33": [6.93, 4.03, 6.92], "N34": [4.03, 9.88, 7.51], "N35": [10.29, 5.86, 4.64], "N36": [5.71, 10.43, 1.79], "N37": [9.92, 0.91, 4.51], "N38": [3.99, 7.01, 7.16], "N39": [10.77, 8.49, 4.27], "N40": [1.44, 8.73, 6.78], "O41": [5.97, 8.06, 5.44], "O42": [4.52, 6.98, 10.51], "O43": [7.49, 5.12, 2.25], "O44": [2.63, 1.54, 3.88], "O45": [8.59, 0.45, 9.8], "O46": [7.48, 9.78, 0.13], "O47": [3.98, 4.35, 7.9], "O48": [4.36, 6.35, 4.48], "O49": [6.58, 3.48, 4.19], "O50": [6.21, 7.43, 2.85], "O51": [7.31, 10.29, 3.91], "O52": [8.21, 5.63, 8.79], "O53": [10.8, 1.52, 9.41], "O54": [7.52, 6.92, 0.5], "O55": [7.28, 5.79, 4.95], "O56": [7.12, 2.6, 1.53], "O57": [4.32, 2.18, 9.01], "O58": [5.87, 4.69, 10.51], "O59": [2.36, 0.46, 9.53], "O60": [0.76, 3.68, 10.27], "O61": [2.21, 8.35, 9.6], "O62": [2.5, 11.21, 5.72], "O63": [3.27, 2.7, 5.91], "O64": [0.99, 5.91, 0.66], "O65": [4.84, 1.06, 6.47], "O66": [6.5, 8.06, 8.6], "O67": [8.31, 7.91, 4.08], "O68": [3.19, 10.23, 2.58], "O69": [10.83, 6.69, 7.71], "O70": [9.93, 1.3, 1.49], "O71": [3.46, 3.32, 0.24], "O72": [1.38, 2.49, 1.76], "O73": [0.21, 10.65, 8.16], "O74": [9.12, 9.87, 2.11], "O75": [4.37, 1.33, 1.89], "O76": [9.16, 8.94, 8.51], "O77": [7.44, 1.4, 5.53], "O78": [3.6, 6.52, 1.88], "O79": [3.47, 8.83, 5.09], "O80": [0.75, 3.29, 4.92], "O81": [4.76, 11.59, 4.2], "O82": [8.56, 10.22, 5.97], "O83": [10.22, 3.71, 2.81], "O84": [2.68, 4.52, 3.42], "O85": [9.56, 3.7, 8.35], "O86": [0.22, 10.55, 10.66], "O87": [1.2, 8.28, 1.44], "O88": [1.98, 7.05, 3.89], "O89": [0.59, 10.74, 3.11], "O90": [9.6, 1.49, 7.09], "Si91": [9.81, 7.2, 3.74], "Si92": [3.15, 6.04, 3.4], "Si93": [1.84, 3.57, 6.14], "Si94": [4.4, 7.53, 5.61], "Si95": [0.8, 0.15, 9.53], "Si96": [2.78, 9.71, 6.39], "Si97": [9.0, 1.84, 5.51], "Si98": [4.45, 11.24, 2.57], "Si99": [10.89, 7.21, 0.93], "Si100": [6.84, 7.2, 4.36], "Si101": [6.62, 3.7, 2.58], "Si102": [10.59, 2.44, 8.05], "Si103": [8.58, 5.79, 1.21], "Si104": [3.05, 5.69, 7.61], "Si105": [5.96, 10.59, 0.13], "Si106": [7.14, 1.05, 9.25], "Si107": [7.87, 4.06, 8.36], "Si108": [10.3, 4.21, 4.35], "Si109": [3.53, 1.07, 5.26], "Si110": [7.45, 4.24, 5.35], "O111": [6.4, 0.91, 3.08]}}, "gap_in_hse06_ev": 4.63, "gap_in_r2scan_ev": 3.72, "levels": [{"charges": "+1/0", "above_valence_edge_in_hse06_ev": 0.7, "below_conduction_edge_in_hse06_ev": 3.94, "above_valence_edge_in_r2scan_ev": 0.18, "notes_on_hse06": ["Here a carrier lies mainly on the film's atoms beyond the defect's first neighbours at charge +1, in a trap that the film has anyway or that the defect made, or the defect has moved."]}, {"charges": "0/−1", "above_valence_edge_in_hse06_ev": 1.25, "below_conduction_edge_in_hse06_ev": 3.38, "above_valence_edge_in_r2scan_ev": 0.38, "notes_on_hse06": ["Here a carrier lies mainly on the film's atoms beyond the defect's first neighbours at charge −1, in a trap that the film has anyway or that the defect made, or the defect has moved."]}, {"charges": "−1/−2", "above_valence_edge_in_hse06_ev": 1.04, "below_conduction_edge_in_hse06_ev": 3.6, "above_valence_edge_in_r2scan_ev": 0.5, "notes_on_hse06": ["Here a carrier lies mainly on the film's atoms beyond the defect's first neighbours at charge −1, in a trap that the film has anyway or that the defect made, or the defect has moved."]}, {"charges": "0/−2", "above_valence_edge_in_hse06_ev": 1.14, "below_conduction_edge_in_hse06_ev": 3.49, "above_valence_edge_in_r2scan_ev": 0.44}], "states_in_hse06": [{"charge": "+1", "unpaired_electrons": 1, "carriers": "some trapped elsewhere in the film", "lowest_of_the_charges_tried_at_fermi_levels": "below 0.70 eV", "formation_energy_in_hse06_ev": -0.55, "formation_energy_in_r2scan_ev": -0.15, "correction_included_in_hse06_ev": 0.23, "bonds_of_the_added_O": "N at 1.45, Hf at 2.19, Hf at 2.26 Å", "O_atoms_that_moved_over_1.2_angstrom_and_may_have_moved_the_defect": 1, "new_bonds_between_anions": ["N36–O111 at 1.45 Å"], "atoms_with_most_spin": [{"atom": "N40", "spin": 0.82, "from_the_added_atom_angstrom": 7.6, "bonds": "Si at 1.75, Hf at 2.19, Hf at 2.31 Å"}], "other_minima": [{"uncorrected_energy_over_this_in_hse06_ev": 0.99, "unpaired_electrons": 3}, {"uncorrected_energy_over_this_in_hse06_ev": 1.88, "unpaired_electrons": 3}], "unpaired_electrons_tried_in_either_method": [1, 3], "starts": {"HSE06": 3, "r²SCAN": 16}, "largest_force_ev_per_angstrom": 0.022, "relaxed_positions_of_atoms_that_moved_over_0.15_angstrom": {"Hf6": [0.32, 8.51, 8.71], "Hf12": [9.02, 11.21, 0.69], "Hf14": [3.93, 0.02, 9.31], "N24": [4.5, 9.74, 10.33], "N30": [5.85, 0.62, 10.32], "N34": [3.9, 10.02, 7.7], "N36": [5.89, 10.62, 1.75], "N38": [3.77, 7.1, 7.16], "O41": [6.02, 7.94, 5.56], "O45": [8.44, 0.45, 9.83], "O46": [7.39, 9.58, 0.03], "O51": [7.29, 10.13, 3.99], "O53": [10.63, 1.51, 9.42], "O57": [4.14, 2.08, 8.94], "O59": [2.1, 0.47, 9.95], "O65": [4.92, 1.15, 6.32], "O68": [3.35, 10.17, 2.47], "O77": [7.52, 1.4, 5.4], "O79": [3.65, 8.94, 5.18], "O86": [-0.18, 10.56, 10.75], "O88": [2.09, 7.14, 3.94], "Si95": [0.56, 0.12, 9.73], "Si96": [2.88, 9.83, 6.4], "Si105": [5.96, 10.48, 0.0], "O111": [7.16, 0.01, 1.91]}}, {"charge": "0", "unpaired_electrons": 0, "carriers": "on or beside the defect", "lowest_of_the_charges_tried_at_fermi_levels": "above 0.70 eV and below 1.14 eV", "formation_energy_in_hse06_ev": 0.14, "formation_energy_in_r2scan_ev": 0.03, "bonds_of_the_added_O": "N at 1.44, Hf at 2.19, Hf at 2.26 Å", "O_atoms_that_moved_over_1.2_angstrom_and_may_have_moved_the_defect": 1, "new_bonds_between_anions": ["N36–O111 at 1.44 Å"], "other_minima": [{"uncorrected_energy_over_this_in_hse06_ev": 0.1, "unpaired_electrons": 0, "carriers": "some trapped elsewhere in the film"}], "unpaired_electrons_tried_in_either_method": [0, 2], "starts": {"HSE06": 2, "r²SCAN": 22}, "largest_force_ev_per_angstrom": 0.033, "relaxed_positions_of_atoms_that_moved_over_0.15_angstrom": {"Hf12": [8.99, 11.26, 0.73], "Hf14": [3.91, -0.01, 9.35], "N24": [4.5, 9.74, 10.37], "N30": [5.86, 0.61, 10.33], "N34": [3.82, 10.0, 7.75], "N36": [5.89, 10.61, 1.78], "O46": [7.4, 9.61, 0.07], "O51": [7.3, 10.13, 4.01], "O53": [10.63, 1.56, 9.46], "O57": [4.15, 2.06, 8.96], "O59": [2.09, 0.5, 10.0], "O65": [4.92, 1.12, 6.34], "O68": [3.35, 10.15, 2.49], "O70": [9.94, 1.44, 1.63], "O73": [0.2, 10.63, 8.36], "O79": [3.61, 8.89, 5.25], "O82": [8.72, 10.26, 5.97], "O86": [-0.17, 10.64, 10.86], "Si95": [0.55, 0.16, 9.8], "O111": [7.14, 0.03, 1.95]}}, {"charge": "−1", "unpaired_electrons": 1, "carriers": "some trapped elsewhere in the film", "formation_energy_in_hse06_ev": 1.4, "formation_energy_in_r2scan_ev": 0.41, "correction_included_in_hse06_ev": 0.2, "bonds_of_the_added_O": "Si at 1.59, Si at 1.63 Å", "O_atoms_that_moved_over_1.2_angstrom_and_may_have_moved_the_defect": 2, "atoms_with_most_spin": [{"atom": "N40", "spin": 0.8, "from_the_added_atom_angstrom": 8.0, "bonds": "Si at 1.75, Hf at 2.25, Hf at 2.26 Å"}, {"atom": "N38", "spin": 0.11, "from_the_added_atom_angstrom": 7.1, "bonds": "Si at 1.69, Si at 1.69, Hf at 2.23 Å"}], "unpaired_electrons_tried_in_either_method": [1], "starts": {"HSE06": 2, "r²SCAN": 25}, "largest_force_ev_per_angstrom": 0.025, "relaxed_positions_of_atoms_that_moved_over_0.15_angstrom": {"Hf5": [0.52, 1.46, 3.4], "Hf6": [0.41, 8.59, 8.78], "Hf7": [5.43, 3.07, 7.2], "Hf8": [8.94, 10.88, 7.69], "Hf9": [5.58, 2.97, -0.17], "Hf12": [9.47, 10.93, 0.39], "Hf14": [4.45, 0.11, 8.76], "Hf16": [6.33, 11.0, 5.77], "N21": [7.04, 2.76, 8.96], "N22": [5.32, 3.9, 1.9], "N24": [4.74, 9.87, 9.95], "N29": [8.64, 3.58, 5.05], "N32": [9.53, 4.79, 0.27], "N33": [7.05, 4.5, 7.17], "N34": [4.33, 9.85, 7.27], "N37": [9.58, 0.99, 4.26], "N38": [3.78, 7.1, 7.08], "N40": [1.58, 8.76, 6.85], "O49": [5.79, 3.56, 5.27], "O52": [8.48, 5.69, 9.0], "O53": [10.97, 1.5, 9.54], "O55": [7.07, 5.76, 4.73], "O56": [7.42, 2.79, 0.76], "O58": [5.84, 4.8, 10.37], "O59": [2.49, 0.36, 9.33], "O63": [3.09, 2.65, 5.91], "O66": [6.56, 7.9, 8.52], "O70": [10.04, 1.18, 1.43], "O76": [9.18, 9.09, 8.68], "O77": [7.24, 1.32, 5.59], "O78": [3.66, 6.37, 1.84], "O80": [0.54, 3.24, 5.02], "O86": [0.33, 10.44, 10.53], "O89": [0.57, 10.78, 3.39], "O90": [9.68, 1.36, 7.29], "Si95": [0.93, 0.1, 9.45], "Si96": [2.93, 9.76, 6.35], "Si97": [8.26, 1.98, 4.53], "Si101": [6.93, 3.42, 2.15], "Si107": [7.98, 4.16, 8.49], "Si108": [10.09, 4.15, 4.37], "Si110": [7.18, 4.37, 5.53], "O111": [7.32, 2.31, 3.23]}}, {"charge": "−2", "unpaired_electrons": 0, "lowest_of_the_charges_tried_at_fermi_levels": "above 1.14 eV", "formation_energy_in_hse06_ev": 2.43, "formation_energy_in_r2scan_ev": 0.91, "correction_included_in_hse06_ev": 0.36, "bonds_of_the_added_O": "Si at 1.59, Si at 1.63 Å", "O_atoms_that_moved_over_1.2_angstrom_and_may_have_moved_the_defect": 2, "unpaired_electrons_tried_in_either_method": [0], "starts": {"HSE06": 2, "r²SCAN": 13}, "largest_force_ev_per_angstrom": 0.014, "relaxed_positions_of_atoms_that_moved_over_0.15_angstrom": {"Hf5": [0.51, 1.48, 3.4], "Hf7": [5.41, 3.04, 7.19], "Hf8": [8.96, 10.87, 7.69], "Hf9": [5.57, 2.96, -0.19], "Hf14": [4.38, 0.08, 8.79], "Hf16": [6.33, 11.01, 5.75], "N21": [7.02, 2.74, 8.94], "N22": [5.31, 3.9, 1.9], "N24": [4.71, 9.87, 9.98], "N29": [8.62, 3.59, 5.02], "N32": [9.51, 4.78, 0.25], "N33": [7.03, 4.47, 7.16], "N34": [4.15, 9.83, 7.35], "N37": [9.57, 1.01, 4.27], "O41": [5.87, 8.13, 5.34], "O43": [7.57, 5.0, 2.18], "O49": [5.76, 3.55, 5.26], "O52": [8.44, 5.69, 8.99], "O53": [10.92, 1.56, 9.59], "O55": [7.02, 5.77, 4.74], "O56": [7.41, 2.79, 0.75], "O58": [5.82, 4.78, 10.35], "O63": [3.06, 2.63, 5.92], "O75": [4.26, 1.21, 1.89], "O76": [9.21, 9.06, 8.61], "O77": [7.22, 1.34, 5.58], "O78": [3.65, 6.36, 1.82], "O80": [0.53, 3.27, 5.03], "O87": [1.13, 8.4, 1.53], "O89": [0.55, 10.8, 3.38], "O90": [9.69, 1.37, 7.3], "Si97": [8.25, 1.99, 4.51], "Si100": [6.72, 7.23, 4.26], "Si101": [6.93, 3.42, 2.14], "Si107": [7.96, 4.15, 8.48], "Si108": [10.08, 4.18, 4.36], "Si110": [7.15, 4.37, 5.52], "O111": [7.32, 2.31, 3.21]}}]}